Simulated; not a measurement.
{"formula": "C12H30I4N2", "space_group": "C2/m", "property": "refractive index and optical absorption", "method": {"name": "r²SCAN+rVV10 by independent particles, moved to HSE06's gap, without excitons, local fields, phonons or spin–orbit coupling", "program": "dft", "known_error": "In our tests on three crystals of molecules or rare-gas atoms the refractive index was 6 to 9% too high, partly because their relaxed cells are denser than the measured ones."}, "notes": ["Local fields, which are strong in a molecule or a molecular ion, would lower the index most along its bonds, and can halve the birefringence. If p, d or f levels of I form a band edge, spin–orbit coupling mixes them, which can brighten a weak or forbidden transition, though not one that parity forbids, and can shrink the spread between polarisations.", "The onsets rest on HSE06's gap, which is too narrow in such crystals, and leave out excitons, which lower a real edge and so take back much of that error, or reverse it. In our two tests, that gap lay 0.3 and 0.4 eV above the measured edge of absorption.", "Coordinates of k are in the reciprocal axes of the conventional cell.", "The remaining notes are on the crystal's structure and ground state.", "In a crystal of molecules, the gap in r²SCAN+rVV10 was typically 35 to 45% narrower than by G₀W₀ in our tests.", "With spin–orbit coupling a gap in r²SCAN+rVV10 is usually too narrow, so it needn't be nearer the real one than the gap without."], "caution": "Some of these results are doubtful; see the notes after them.", "structure": {"cell": {"a": 25.712, "b": 7.533, "c": 5.627, "beta": 101.28}, "sites": [["C", "4i", 0.0283, 0, 0.071], ["C", "4i", 0.0686, 0, 0.9044], ["C", "4i", 0.1235, 0, 0.0612], ["C", "4i", 0.2191, 0, 0.1174], ["C", "8j", 0.1684, 0.1611, 0.7737], ["H", "4i", 0.2529, 0, 0.0268], ["H", "8j", 0.0347, 0.1172, 0.1886], ["H", "8j", 0.0623, 0.1178, 0.7883], ["H", "8j", 0.1293, 0.1186, 0.1756], ["H", "8j", 0.1333, 0.158, 0.6305], ["H", "8j", 0.1677, 0.2789, 0.8853], ["H", "8j", 0.204, 0.1589, 0.6957], ["H", "8j", 0.2193, 0.1188, 0.2279], ["N", "4i", 0.1693, 0, 0.9289], ["I", "4i", 0.3246, 0, 0.6703], ["I", "4i", 0.4481, 0, 0.5522]], "relaxed_in": "r²SCAN+rVV10", "starting_structure": "a measured one from the Crystallography Open Database"}, "values": {"refractive_index_at_long_wavelengths": 1.91, "electronic_permittivity": 3.77, "refractive_index_at_589_nm": 2.14, "refractive_index_at_589_nm_by_polarisation": {"at 23° from c": 1.69, "along b": 1.72, "at 12° from a": 3.02}, "birefringence_at_long_wavelengths": 0.719, "birefringence_at_589_nm": 1.333, "abbe_number": 2.8, "onset_of_direct_absorption_at_1_per_μm_eV": 2.81, "onset_above_band_gap_eV": 0.0, "onset_of_direct_absorption_at_10_per_μm_eV": 2.82, "direct_absorption_at_589_nm_per_μm": 0, "efficiency_of_an_ideal_solar_cell_0.5_μm_thick_by_direct_absorption_percent": 5.9}, "ground_state": {"method": "r²SCAN+rVV10", "program": "dft", "energy_above_hull_meV_per_atom": 84, "magnetic_order": "none"}, "notes_on_the_results": {"notes": ["Every transition is moved up by 0.47 eV, which makes the least direct gap 2.81 eV, as in HSE06. That is also its band gap.", "The transition across r²SCAN+rVV10's least direct gap, at the zone-boundary point k = (1, 0, −0.5), is weak: its Kane energy 2|p|²/m is 0.63 eV, as a mean over polarisations. The first transition at that point whose mean Kane energy is 1 eV or more lies 0.08 eV higher. But absorption is strong just above that gap, so the transition across the least direct gap doesn't describe the edge.", "Some polarisation reaches 1 per μm at 2.81 eV, but from 3.60 to 5.80 eV none does, and only at 5.90 eV do they all. The first polarisation lies at 11° from a and the last at 9° from c, 58° apart. In between, the strongest absorption falls back to 0.00 per μm, at 4.76 eV.", "Up to 10 eV, the mean ε₂, smoothed by 0.1 eV, has peaks of 17 at 2.9 eV and 3.2 at 7.2 eV.", "The mean indices, the absorption, its onsets and the efficiency are from n and k averaged over the three principal polarisations, whose permittivities are the eigenvalues of the complex tensor. The electronic permittivity is the mean of those eigenvalues in the static limit, and so needn't be the mean index squared.", "Sunlight (AM1.5G) offers 3.0 mA/cm² above the band gap of 2.81 eV, of which a film 500 nm thick on a mirror, with no reflection at its front, absorbs 2.6. With only the radiative loss of a perfect absorber with that gap, a film's efficiency would be 5.9%.", "At photon energies where a polarisation has a negative ε₁ and an ε₂ under 0.05, it reflects light and hardly absorbs it, so its k counts as zero in the absorption, the onsets and the efficiency. That holds for a uniform film, and for these smeared lines, which have no far tails. Lines with tails could absorb much of that light, and so could a film of very fine grains, unless all three ε₁ are negative. Counting that k would raise the efficiency from 5.9 to 7.0%. Part of the solar current comes from photon energies at which a polarisation has a negative ε₁, and a flat face would reflect over 90% of its light. Leaving those k out would lower the efficiency from 5.9 to 2.9%.", "Spin–orbit coupling, which is left out, narrows the least direct gap by 0.16 eV, and may move the onsets by as much. The Abbe number would be lower, with the edge so near to blue light.", "The remaining notes are on the crystal's structure and ground state.", "Its volume ends 5% smaller than in the measured structure from which it began. The calculation leaves out thermal and zero-point expansion."]}, "run_times": {"this_property": ["HSE06 single point with band energies (48 atoms, 18 k-points, bands at 5 k-points): 54 s on 16 vCPUs (Intel Xeon).", "r²SCAN+rVV10 single point with independent-particle optics (48 atoms, 36 k-points, 202 bands, k·p interpolation between the k-points): 64 s on 16 vCPUs (Intel Xeon).", "r²SCAN+rVV10 single point with independent-particle optics (48 atoms, 36 k-points, 1 k-point for the optics, 64 empty bands): 30 s on 16 vCPUs (Intel Xeon).", "Together these used 39 vCPU-minutes."]}}